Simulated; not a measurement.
{"formula": "Cu2BeSnS4", "space_group": "I-42m", "property": "point defect", "of": {"defect": "Cu on Sn's site"}, "method": {"name": "HSE06 supercell at one k-point, with the atoms held where r²SCAN left them after a search in PBEsol, and corrected for its size", "program": "VASP 6.6.1, with our DFT code for the band gap and the permittivities, our DFT code for the step to the valence-band top, and pydefect 0.10.1 for the correction", "known_error": "This sort of defect wasn't checked systematically, but donors' levels deeper than 0.1 eV were 0.3 eV from measured ones on average, and anion vacancies' 0.5 eV. Any check of this hybrid's levels against measurement, here or in the notes, used r²SCAN's step from the supercell's highest filled level to the valence-band top. None was repeated with the hybrid's own step, which is used here. That step is calculated in our DFT code, and is taken to be the same in VASP."}, "notes": ["Charges from +1 to −3 were calculated, in a supercell of 48 atoms whose images lie 9.9 Å apart. There, at one mean-value k-point, away from Γ, VASP relaxed 16 defect structures with PBEsol, and then, with r²SCAN, the best at each charge that the defect held. A relaxation stops, often at its first step in the second functional, once it is predicted to gain under 4 meV more in the first or 8 meV in the second, and that gain is counted. One that runs out of steps may have up to 50 meV left. The size correction (after Kumagai and Oba) uses a static permittivity of 9.6 to 10.8 by axis, from our DFT code's perturbation theory with r²SCAN. That functional gives this crystal a direct gap of only 0.34 eV, so the permittivity is a rough one, from a coarse k-mesh that avoids the points of high symmetry.", "Where Cu has a partly filled d or f shell, its levels are less sure, since its structures and spins come from semilocal functionals, and a hybrid too can misplace such a shell.", "Each charge's spin was chosen at a k-point that splits degenerate levels, and in PBEsol unless another came close there, so a higher one may be the true one. Only the nearest neighbours are listed, so longer bonds may be left out.", "The remaining notes are on the crystal's structure and ground state.", "r²SCAN puts Cu's and Ag's filled d levels too high, so such a compound's gap is typically 0.6 to 1.1 eV too narrow, and can close."], "caution": "Some of these results are doubtful; see the notes after them.", "values": {"host_band_gap_eV": 1.16, "stable_charges": null, "transition_levels": [{"charges": "0/-1", "above_valence_band_eV": 0.23, "below_conduction_band_eV": 0.93}, {"charges": "-1/-2", "above_valence_band_eV": 0.7, "below_conduction_band_eV": 0.45}]}, "structure": {"cell": {"a": 5.23, "c": 10.712}, "sites": [["Cu", "4d", 0, 0.5, 0.25], ["Be", "2a", 0, 0, 0], ["Sn", "2b", 0, 0, 0.5], ["S", "8i", 0.2243, 0.2243, 0.1255]], "relaxed_in": "r²SCAN", "starting_structure": "a calculated one, made by putting other elements into a structure from the Materials Project or the Crystallography Open Database and relaxing it with the learned potential PET-OMat"}, "ground_state": {"method": "r²SCAN", "program": "our DFT code", "energy_above_hull_meV_per_atom": 26, "magnetic_order": "none"}, "notes_on_the_results": {"notes": ["VASP then ran HSE06 on four of the defect's structures and on the perfect cell, with the atoms held. Those are the states that were stable in r²SCAN or might become so, with any other spin that lay lowest in PBEsol but that neither of the two could hold, and the hybrid hasn't tested any other charge. The valence-band top is the perfect cell's highest level, moved by HSE06's own step from its k-point to the true top, and the gap of 1.2 eV is HSE06's by our DFT code. These values leave out spin–orbit coupling, which hardly changes the ground state's gap. The step from the perfect cell's highest filled level to the valence-band top is 0.36 eV, by two HSE06 runs in our DFT code on r²SCAN's structures: the perfect supercell at its one k-point, and the crystal's own cell on a k-mesh. Having only one k-point shifts that level, usually downwards through the exact exchange, and counting the step from it cancels that error.", "The level (0/−1) lies 0.23 eV above the valence-band top and 0.93 eV below the conduction-band bottom. (−1/−2) lies 0.70 eV above the valence-band top and 0.45 eV below the conduction-band bottom. It isn't known whether the defect can turn positive.", "Counting from the valence-band top, the study from r²SCAN's energies, in the same gap, has (0/−1) at 0.72 eV. Not all of that study's levels are settled.", "At a charge of −2, with one unpaired electron and 50% of the atoms' spin on one Cu, it has 4 S at 2.31 to 2.35 Å, where Sn had 4 S at 2.44 Å. At a charge of −1, with two unpaired electrons, it has 4 S at 2.30 to 2.33 Å, where Sn had 4 S at 2.44 Å. At a charge of 0, with three unpaired electrons and 45% of the atoms' spin on three Cu and two S, it has 4 S at 2.31 Å, where Sn had 4 S at 2.44 Å.", "In r²SCAN another spin lay about as low at a charge of 0. The hybrid may not have been run with that spin, so such a charge may be more stable than it seems here.", "With two or more holes, this defect may have a lower structure than the search found, since the atoms around it can then bond or move in more ways than were tried. So the values that this is likeliest to change aren't given, and the others are for the structures that were found."]}, "run_times": {"this_property": ["Our DFT code, HSE06 single point with band energies (8 atoms, 5×5×5 k-mesh, bands at 1 k-point): 39 s on 16 vCPUs (AMD EPYC).", "Our DFT code, r²SCAN single point with band energies (8 atoms, 147 k-points, bands at 4 k-points): 9 s on 4 vCPUs (AMD EPYC).", "Our DFT code, r²SCAN DFPT permittivity and Born charges with their ground state (8 atoms, 75 k-points): 4.8 min on 4 vCPUs (AMD EPYC).", "Our DFT code, r²SCAN DFPT Γ-point phonons with their ground state (8 atoms, 75 k-points): 15 min on 4 vCPUs (AMD EPYC).", "pydefect, finite-size charge corrections, 20 runs: 2 to 3 s each on 4 vCPUs, summing to 44 s.", "Our DFT code, HSE06 single point of the perfect supercell for the step to the valence-band top (48 atoms, 1 k-point): 7 s on 16 vCPUs (Intel Xeon).", "Our DFT code, HSE06 single point with band edges for the step to the valence-band top (8 atoms, 180 k-points): 10 s on 16 vCPUs (Intel Xeon).", "Its runs, timed or not, include those on the perfect crystal, and the semilocal search for the defect's structures."]}}